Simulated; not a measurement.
{"formula": "AuGaS2", "space_group": "Pc", "property": "refractive index and optical absorption", "method": {"name": "r²SCAN by independent particles, moved to HSE06's gap, without excitons, local fields, phonons or spin–orbit coupling", "program": "dft", "known_error": "In our tests on 54 crystals with direct gaps over 1.2 eV, it missed the refractive index measured below the gap by 3% on average, while Abbe numbers were about a quarter too high, and absorption near the edge was often only half the measured."}, "notes": ["If p, d or f levels of Au form a band edge, spin–orbit coupling mixes them, which can brighten a weak or forbidden transition, though not one that parity forbids, and can shrink the spread between polarisations.", "The onsets share the error of HSE06's gap. In our tests on 150 semiconductors to which it gave 1 to 4 eV, HSE06 missed the measured gap by 0.3 eV on average, and was up to about 1 eV too narrow in ionic ones.", "The remaining notes are on the crystal's structure and ground state.", "The gap in r²SCAN is typically 20 to 30% too narrow, by our tests."], "caution": "Some of these results are doubtful; see the notes after them.", "structure": {"cell": {"a": 3.755, "b": 8.679, "c": 6.535, "beta": 123.61}, "sites": [["Au", "2a", 0, 0.0057, 0], ["Ga", "2a", 0.446, 0.3845, 0.5588], ["S", "2a", 0.454, 0.1808, 0.772], ["S", "2a", 0.6904, 0.3959, 0.302]], "relaxed_in": "r²SCAN", "starting_structure": "a calculated one from the Alexandria database"}, "values": {"refractive_index_at_long_wavelengths": 2.63, "electronic_permittivity": 6.9, "refractive_index_at_589_nm": 2.87, "refractive_index_at_589_nm_by_polarisation": {"nearly perpendicular to the bc plane": 2.8, "along b": 2.85, "at 3° from c": 2.96}, "birefringence_at_long_wavelengths": 0.087, "birefringence_at_589_nm": 0.161, "abbe_number": null, "onset_of_direct_absorption_at_1_per_μm_eV": 2.51, "onset_above_band_gap_eV": 0.54, "onset_of_direct_absorption_at_10_per_μm_eV": 3.05, "direct_absorption_at_589_nm_per_μm": 0.14, "efficiency_of_an_ideal_solar_cell_0.5_μm_thick_by_direct_absorption_percent": 12.3}, "ground_state": {"method": "r²SCAN", "program": "dft", "energy_above_hull_meV_per_atom": 80, "magnetic_order": "none"}, "notes_on_the_results": {"notes": ["Every transition is moved up by 0.54 eV, which makes the least direct gap 2.03 eV, as in HSE06. The band gap in HSE06 is 1.97 eV, and without phonons nothing is absorbed between the two.", "The transition across r²SCAN's least direct gap, at Γ, is forbidden or nearly so: its Kane energy 2|p|²/m is under 0.01 eV. The first transition at that point whose mean Kane energy is 1 eV or more lies 1.20 eV higher.", "Direct absorption that is under 1 per μm, but can still matter in a thick piece, begins at the least direct gap of 2.03 eV.", "Some polarisation reaches 1 per μm at 2.27 eV, and at 2.68 eV all of them do, a spread of 0.41 eV. The first polarisation lies at 13° from a and the last at 51° from a, 38° apart.", "Up to 9 eV, the mean ε₂, smoothed by 0.1 eV, has a peak of 9.6 at 5.4 eV.", "Light of 589 nm lies above the direct gap, so the index there is the real part of a complex one, which we haven't tested and which can change fast with the wavelength. The mean index rises by 0.2726 from 656 to 486 nm, for an Abbe number of 6.9, which doesn't count, since the crystal absorbs at or near those wavelengths.", "Sunlight (AM1.5G) offers 15.4 mA/cm² above the band gap of 1.97 eV, of which a film 500 nm thick on a mirror, with no reflection at its front, absorbs 8.1 by direct transitions. With only the radiative loss of a perfect absorber with that gap, a film's efficiency would be 12.3%.", "Spin–orbit coupling, which is left out, narrows the band gap by 0.05 eV, but hardly changes the least direct one.", "The remaining notes are on the crystal's structure and ground state.", "Another structure of this formula, one built by analogy with a form of AgGaS₂, in space group Cc, lies 46 meV per atom below the crystal."]}, "run_times": {"this_property": ["HSE06 single point with band energies (8 atoms, 84 k-points, bands at 3 k-points): 21 s on 16 vCPUs (AMD EPYC).", "r²SCAN single point with independent-particle optics (8 atoms, 108 k-points, 78 bands, k·p interpolation between the k-points): 37 s on 4 vCPUs (AMD EPYC).", "r²SCAN single point with independent-particle optics (8 atoms, 108 k-points, 1 k-point for the optics, 13 empty bands): 11 s on 4 vCPUs (AMD EPYC).", "Together these used 8.8 vCPU-minutes."]}}